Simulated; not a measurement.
{"formula": "KAgLa2Br8", "space_group": "P2/m", "property": "Bader charges", "method": {"name": "r²SCAN+rVV10, with Bader's analysis of the density", "program": "our DFT code", "known_error": "In our tests on over 100 crystals, our DFT code's and VASP's mean charges of an element differed by 0.01 e in the median, and by about 0.3 e at most, in perchlorates, where our DFT code's match a calculation with all the electrons."}, "notes": ["A Bader charge is not an oxidation state: in a salt it's usually smaller, and in an alloy it also counts how the atoms share the space.", "Our own script averages the atoms' charges, and gives any maximum of the density on a bond between two like atoms of a non-metal or metalloid to those atoms.", "The remaining notes are on the crystal's structure and ground state.", "r²SCAN+rVV10 puts Cu's and Ag's filled d levels too high, so such a compound's gap is typically 1 to 2 eV too narrow, and can close."], "structure": {"cell": {"a": 6.761, "b": 9.046, "c": 6.958, "beta": 93.05}, "sites": [["K", "1a", 0, 0, 0], ["Ag", "1b", 0, 0.5, 0], ["La", "2l", 0.5, 0.2574, 0.5], ["Br", "2m", 0.2628, 0, 0.6307], ["Br", "2n", 0.2545, 0.5, 0.6504], ["Br", "4o", 0.2517, 0.2767, 0.1506]], "relaxed_in": "r²SCAN+rVV10", "starting_structure": "a calculated one from the Alexandria database"}, "values": {"mean_charges_e": {"K": 0.84, "Ag": 0.57, "La": 2.02, "Br": -0.68}, "mean_basin_volumes_Å3": {"K": 21.3, "Ag": 20.8, "La": 22.1, "Br": 41.4}}, "ground_state": {"method": "r²SCAN+rVV10", "program": "our DFT code", "energy_above_hull_meV_per_atom": 109, "magnetic_order": "none"}, "run_times": {"this_property": ["Our DFT code, r²SCAN+rVV10 single point with Bader charges (12 atoms, 96 k-points): 13 s on 16 vCPUs (Intel Xeon)."]}}